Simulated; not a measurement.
{"formula": "GaTaO4", "space_group": "P2/c", "property": "barrier to an ion's migration", "of": {"ion": "Ga", "charge": 3, "mechanism": "vacancy", "path": "the easiest that leads in all three directions"}, "method": {"name": "r²SCAN in a supercell, on paths from nudged elastic bands in the learned potential PET-MAD", "program": "The DFT code, with UPET 0.3.1 and ASE 3.30 for the paths"}, "notes": ["The barrier is the least energy, above the lowest form of one isolated vacancy, at which the hops that were found join into one network in three directions. The energy to make the vacancy, its binding to other defects, and zero-point motion are left out.", "The potential's own values come from structures that the learned potential PET-MAD relaxed and DFT didn't. The potential was trained on r²SCAN, and has no notion of charge.", "Within one search, any second potential only recalculates the energies, with no atom moved, and its figures aren't given here.", "Fixed settings of the search for hops, unless a run says otherwise: BFGS relaxes the defect's forms to 0.015 eV/Å or for 150 steps, whichever comes first. A band starts with 5 to 9 images between its ends, and has springs of 1 eV/Å² and the improved tangent. FIRE moves it to 0.3 eV/Å or for 25 steps, and then, with its top image climbing and looser limits for the others, to 0.04 eV/Å or for 80 steps. A band that passes a resting place is split there. A top image that hasn't settled is then moved on its own, by BFGS. A hop is given up if its ends relax to other places, if over 0.12 eV/Å is left on its top image, or if an atom jumps over 2.2 Å between images. In a larger cell BFGS relaxes each form and saddle to 0.01 eV/Å or for 110 steps, with a saddle kept from moving along its band. Any band still running 120 minutes into the search is stopped, and so is any relaxation at 180 minutes.", "Fixed settings of DFT's correction of a hop: it takes up to 10 quasi-Newton steps, which start from the potential's force constants and move no atom over 0.2 Å. They end once the next is predicted to change the energy by under 0.02 eV, or 0.06 after the last that is allowed, and that change is added. A saddle whose first forces reach 0.15 eV/Å (rms) is also tested by a step off it, if any step is left.", "The values leave out spin–orbit coupling.", "The remaining notes are on the crystal's structure and ground state.", "In a wide-gap oxide of Ti, V, Nb, Ta, Mo or W, the gap in r²SCAN is typically 0 to 15% below the measured edge of absorption, by our tests."], "caution": "Some of these results are doubtful; see the notes after them.", "values": {"barrier_in_all_three_directions_eV": 3.25, "hops_calculated_in_DFT": [{"between": "two Ga sites", "length_Å": 3.07, "direction": "in the bc plane", "saddle_above_the_lowest_form_eV": 2.29}, {"between": "two Ga sites", "length_Å": 4.59, "direction": "along a", "saddle_above_the_lowest_form_eV": 2.52}, {"between": "two Ga sites", "length_Å": 4.52, "direction": "in the bc plane", "saddle_above_the_lowest_form_eV": 3.25}], "neighbours_of_the_moving_ion": {"at_the_limiting_saddle": "2 O at 1.76 Å", "nearest_other_atom_there": "O at 2.10 Å", "nearest_O_there_had_they_not_moved": "1.46 Å", "nearest_O_when_it_is_on_its_lattice_site": "6 at 1.95 to 2.04 Å"}, "by_the_learned_potential_alone": {"barrier_in_all_three_directions_without_size_correction_eV": null, "energies_along_the_limiting_hop_without_size_correction_eV": [0.0, 0.59, 1.47, 1.93, 2.58, 3.0, 2.58, 1.92, 1.47, 0.61, 0.02], "limiting_hop_bows_by_Å": 0.3}}, "structure": {"cell": {"a": 4.595, "b": 5.574, "c": 4.966, "beta": 90.53}, "sites": [["Ga", "2e", 0, 0.1617, 0.25], ["Ta", "2f", 0.5, 0.6797, 0.25], ["O", "4g", 0.229, 0.1139, 0.9206], ["O", "4g", 0.2718, 0.386, 0.4194]], "relaxed_in": "r²SCAN", "starting_structure": "a calculated one from the Materials Cloud three-dimensional crystals database, as copied in the data set Massive Atomic Diversity"}, "ground_state": {"method": "r²SCAN", "program": "dft", "energy_above_hull_meV_per_atom": 0, "magnetic_order": "none"}, "notes_on_the_results": {"notes": ["The supercell has 48 atoms and repeats every 8.7 Å, with the crystal's lattice held. The vacancy is made by removing Ga³⁺, against a uniform background charge, so no polaron goes with it. A real vacancy may take a lower charge than that.", "The barrier isn't corrected for the strain between the defect and its periodic copies, which is often worth 0.1 eV. The potential's correction, from a cell of 288 atoms (14.9 Å), wasn't applied, since its energies, on structures that it relaxed and DFT didn't, shift there against each other by up to 0.45 eV, which is more than strain would explain, so the cell's size may matter more than usual. By a sum over point charges, the charge's interaction with its copies makes the barrier too high by about 5.3 eV divided by the static permittivity, which wasn't calculated.", "On the potential's vacancy and saddle, r²SCAN found forces of 0.46 eV/Å (rms). Relaxing them in r²SCAN moved atoms by up to 0.08 Å. That took 2 steps for the vacancy and 3 steps for the saddle.", "The easiest path, which crosses the crystal along c, takes 2.29 eV, by a calculation that rests partly on structures which only the potential relaxed.", "The potential's own barrier has no value, since the top of a hop that may decide the barrier changes from 2.29 to 1.83 eV between supercells of 48 and 288 atoms. Taken as they stand, its energies give 3.00 eV in this supercell.", "The search follows a limited number of forms and hops, and can miss a lower path. Of 7 candidate hops, 5 were followed to a saddle."]}, "run_times": {"this_property": ["The learned potential PET-MAD, relaxations and nudged elastic bands for a vacancy's hops (47 atoms, at least 5 paths, minima and saddles relaxed again with 287 atoms): 5.2 min on 16 vCPUs (Intel Xeon).", "The learned potential PET-MAD, finite-difference Hessian to precondition DFT's steps, 4 runs (47 atoms): 31 to 35 s each on 4 vCPUs (AMD EPYC), summing to 2.2 min.", "r²SCAN single point, 20 runs (47 atoms, 1 k-point, charged cell): 6 to 12 s each on 4 vCPUs (AMD EPYC), summing to 2.6 min.", "Together these used 1.7 vCPU-hours."]}}